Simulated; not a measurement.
{"formula": "CuPO3F", "space_group": "P-1", "property": "band gap and magnetic moments under pressure", "method": {"name": "r²SCAN, from cells of slightly less and more volume with the shape and atoms relaxed, at 0 K", "program": "dft", "known_error": "In our tests of r²SCAN on nine mostly stiff crystals without moments, the gap's dE/d ln V was on average 1.0 eV from the measured one and its dE/dP 7 meV per GPa, though a soft crystal's error per GPa can be many times that, and those tests say nothing of a magnet's slopes."}, "notes": ["The remaining notes are on the crystal's structure and ground state.", "r²SCAN can choose the wrong magnetic order, or give one to a crystal that really has none."], "caution": "Some of these results are doubtful; see the notes after them.", "structure": {"cell": {"a": 6.141, "b": 9.311, "c": 9.939, "alpha": 62.41, "beta": 73.97, "gamma": 73.97}, "sites": [["Cu", "2i", 0.0047, 0.391, 0.189], ["Cu", "2i", 0.2164, 0.9137, 0.7206], ["Cu", "2i", 0.4384, 0.8418, 0.9895], ["P", "2i", 0.0767, 0.2151, 0.948], ["P", "2i", 0.2729, 0.0269, 0.358], ["P", "2i", 0.45, 0.4601, 0.2367], ["O", "2i", 0.0729, 0.1432, 0.2734], ["O", "2i", 0.0709, 0.3808, 0.9391], ["O", "2i", 0.1366, 0.8606, 0.9453], ["O", "2i", 0.2621, 0.0383, 0.5045], ["O", "2i", 0.2969, 0.0967, 0.9942], ["O", "2i", 0.3076, 0.6428, 0.7604], ["O", "2i", 0.3152, 0.3988, 0.1729], ["O", "2i", 0.4359, 0.6431, 0.1722], ["O", "2i", 0.4956, 0.9501, 0.7511], ["F", "2i", 0.0635, 0.2327, 0.7877], ["F", "2i", 0.2387, 0.8536, 0.3931], ["F", "2i", 0.3401, 0.4104, 0.4103]], "relaxed_in": "r²SCAN", "starting_structure": "a calculated one from the Materials Cloud three-dimensional crystals database, as copied in the data set Massive Atomic Diversity"}, "values": {"gap_slope_with_pressure_meV_per_GPa": 37.9, "gap_slope_with_log_volume_eV": -0.94, "least_direct_gap_slope_with_log_volume_eV": -0.93, "log_moment_slope_with_log_volume": -0.03, "hydrostatic_bulk_modulus_GPa": 24.9}, "ground_state": {"method": "r²SCAN", "program": "dft", "energy_above_hull_meV_per_atom": 0, "band_gap_eV": 1.43, "magnetic_order": "antiferromagnetic"}, "notes_on_the_results": {"notes": ["With 2% less and more volume (steps of 0.02 in ln V), and the shape and atoms relaxed, in the same magnetic order, the pressure changes by +0.54 and −0.46 GPa, which is a bulk modulus of 24.9 GPa. Each 1% of volume changes a by 0.02%, b by 0.31% and c by 0.77%, and the angles too.", "The r²SCAN gap changes by +18 meV when squeezed and by −19 meV when stretched, so dE/d ln V is −0.94 eV and dE/dP is 37.9 meV per GPa.", "The least direct gap changes by +19 meV when squeezed and by −19 meV when stretched, so its dE/d ln V is −0.93 eV and its dE/dP is 37.5 meV per GPa.", "The integral of the spin density's size, which is 0.17 μB per atom, changes by +0.06% when squeezed and by −0.06% when stretched, so d ln m/d ln V is −0.03.", "A slope of under 1 eV in the volume is within the method's error, so even its sign is unsure.", "The remaining notes are on the crystal's structure and ground state.", "Without a U, the gap in r²SCAN of a compound with moments on an open d shell can be several times too narrow."]}, "run_times": {"this_property": ["r²SCAN relaxation in a fixed cell, 11 runs (72 atoms, 48 k-points, spin-polarised): from 2.0 min (2 steps) to 4.8 min (7 steps) on 16 vCPUs (AMD EPYC), summing to 43 min.", "r²SCAN single point with band energies, 3 runs (72 atoms, 48 k-points, spin-polarised): from 3.2 min (bands at 68 k-points) to 6.0 min (bands at 73 k-points) on 16 vCPUs (AMD EPYC), summing to 12 min.", "Together these used 15 vCPU-hours."]}}